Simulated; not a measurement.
{"formula": "SmRh2B2C", "space_group": "I4/mmm", "property": "surface energy and work function", "of": {"face": "(0 0 1)", "terminations": ["SmC, with B at 1.50 Å beneath it as cut", "B, with 2 Rh at 1.08 Å beneath it as cut"]}, "method": {"name": "r²SCAN on a slab", "program": "our DFT code", "known_error": "In our r²SCAN tests, work functions were 0.2 eV too low on average and up to 0.7 (37 faces of 16 crystals), and five elements' mean surface energies within 21% of measurement; compounds' are untested."}, "notes": ["The surface stress is rough: in our test on one face of a metal, it went from 0.8 to 1.9 N/m with the mesh and the thickness.", "The cut breaks 27.5 Sm–Rh (3.20 Å) and 6.9 B–C (1.50 Å) bonds per nm², besides 34.4 Sm–B (3.08 to 3.64 Å) contacts, for the two new faces together.", "The slab's two sides differ, so its energy and stress are their means, and any pair of numbers is in the order of the terminations.", "The slab is bare and stoichiometric. A learned potential (PET-OMat) chose its cut and starting positions, from which r²SCAN relaxed it, with its middle held. A reconstruction may have been missed, and no other thickness was tried.", "The remaining notes are on the crystal's structure and ground state.", "Sm is calculated as trivalent, with its 4f electrons held in the core, so their moment and levels are left out. Its PAW file is pslibrary's, regenerated with an added f projector that was set by agreement with VASP."], "structure": {"cell": {"a": 3.815, "c": 10.283}, "sites": [["Sm", "2a", 0, 0, 0], ["Rh", "4d", 0, 0.5, 0.25], ["B", "4e", 0, 0, 0.3545], ["C", "2b", 0, 0, 0.5]], "relaxed_in": "r²SCAN", "starting_structure": "a calculated one from the Materials Project", "slab": {"atoms": 18, "thickness_A": 15.4, "surface_cell": {"a": 3.81, "b": 3.81, "gamma": 90.0}}}, "values": {"mean_surface_energy_J_per_m2": 1.99, "work_function_eV": [3.4, 5.57], "mean_tensile_surface_stress_averaged_over_directions_N_per_m": 1.4, "outer_atoms_move_out_from_slab_middle_A": [{"Sm": -0.05, "C": 0.08}, {"B": -0.38}]}, "ground_state": {"method": "r²SCAN", "program": "our DFT code", "energy_above_hull_meV_per_atom": 0, "magnetic_order_without_4f_moments": "none"}, "run_times": {"this_property": ["The learned potential PET-OMat, first guess at the structure, which DFT may not use (6 atoms): 10 s on 4 vCPUs (AMD EPYC).", "The learned potential PET-OMat, screening and relaxations of candidate slabs, 3 runs (at most 112 atoms): from 51 s (1 face) to 5.6 min (12 faces) on 16 vCPUs (AMD EPYC), summing to 7.4 min.", "Our DFT code, r²SCAN relaxation in a fixed cell, 4 runs (cell with vacuum): from 19 s (18 atoms, 100 k-points, 5 steps) to 65 s (48 atoms, 35 k-points, 6 steps) on 16 vCPUs (AMD EPYC), summing to 2.8 min.", "Our DFT code, r²SCAN single point, 5 runs: from 15 s (18 atoms, 225 k-points, cell with vacuum) to 89 s (48 atoms, 80 k-points, cell with vacuum) on 16 vCPUs (AMD EPYC), summing to 3.9 min.", "Our DFT code, r²SCAN single point, 3 runs (6 atoms): from 43 s (2,925 k-points) to 63 s (3,080 k-points) on 4 vCPUs (AMD EPYC), summing to 2.8 min.", "Together these used 3.9 vCPU-hours.", "These runs were for 4 cuts of its faces together."]}}